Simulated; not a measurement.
{"formula": "Ag3In(AsO4)2", "space_group": "C2/m", "property": "point defect", "of": {"defect": "In vacancy"}, "method": {"name": "r²SCAN supercell at one k-point, searched from several starting structures in PBEsol, corrected for its size, and set against HSE06's band edges", "program": "VASP 6.6.1, with our DFT code for the band edges and the permittivity, and pydefect 0.10.1 for the correction"}, "notes": ["The remaining notes are on the crystal's structure and ground state.", "r²SCAN puts Cu's and Ag's filled d levels too high, so such a compound's gap is typically 0.8 to 1.5 eV too narrow, and can close."], "caution": "Some of these results are doubtful; see the notes after them.", "values": {"stable_charges": null, "transition_levels": null, "formation_energy_with_fermi_level_at_valence_band_top_eV": null, "formation_energy_with_fermi_level_in_mid_gap_eV": null}, "structure": {"cell": {"a": 9.048, "b": 5.743, "c": 7.259, "beta": 92.7}, "sites": [["Ag", "2a", 0, 0, 0], ["Ag", "4i", 0.3215, 0, 0.8123], ["In", "2c", 0, 0, 0.5], ["As", "4i", 0.3443, 0, 0.2963], ["O", "4i", 0.2388, 0, 0.4816], ["O", "4i", 0.2386, 0, 0.1002], ["O", "8j", 0.0391, 0.2657, 0.7072]], "relaxed_in": "r²SCAN", "starting_structure": "a calculated one, made by putting other elements into a structure from the Materials Project or the Crystallography Open Database and relaxing it with the learned potential PET-OMat"}, "ground_state": {"method": "r²SCAN", "program": "our DFT code", "energy_above_hull_meV_per_atom": 10, "magnetic_order": "none"}, "notes_on_the_results": {"notes": ["By its imaginary polar vibration the perfect crystal would distort at 0 K, and these numbers are for the undistorted form.", "Charges from +1 to −3 were calculated, in a supercell of 84 atoms whose images lie 9.7 Å apart. There, at one mean-value k-point, away from Γ, VASP relaxed 13 defect structures with PBEsol, and then, with r²SCAN, the best at each charge that the defect held. A relaxation stops, often at its first step in the second functional, once it is predicted to gain under 4 meV more in the first or 8 meV in the second, and that gain is counted. One that runs out of steps may have up to 50 meV left. The size correction (after Kumagai and Oba) uses a static permittivity taken as 9 to 46 by axis. In our DFT code's perturbation theory with r²SCAN a polar vibration is imaginary, at 32i cm⁻¹, so the crystal has no static permittivity of its own, and that vibration is taken as real and very soft.", "The band edges are HSE06's, by our DFT code, 2.0 eV apart. Aligned by the mean electrostatic potential, HSE06's valence-band top lies 0.87 eV below r²SCAN's, and its conduction-band bottom 0.36 eV above r²SCAN's, whose gap is 0.80 eV with the supercell's settings. Unless it is said below, a deep level stays put while those edges move, so its depth changes by that edge's shift.", "The defect's levels aren't settled, since at a charge of −1 the whole cell rearranged. Started from the same rearrangement, the perfect supercell falls by 0.19 eV in PBEsol, so at the search's rough settings the crystal itself isn't stable.", "The study goes on without counting those runs of the defect, so none of the numbers below is settled. That leaves no calculated state at a charge of −1, though one there may be stable. It may lie far lower, so any formation energy below may be far too high, and any charge beyond those that were calculated is a guess. As the Fermi level rises through the gap, the defect's charge goes from 0 to −1, then −2, then −3. (0/−1) isn't settled: at a charge of 0, a further hole may well be held like the one before it, but this method can't show by how much. (−1/−2) isn't settled: at a charge of −1, a state that holds its hole may be missing. (−2/−3) lies 1.82 eV above the valence-band top and 0.21 eV below the conduction-band bottom. It isn't known whether the defect can turn positive.", "At a charge of −3, its 6 nearest O (at first 2.16 Å away) move about 0.15 Å outwards. At a charge of −2, with one unpaired electron and 45% of the atoms' spin on two Ag and one O, its 6 nearest O (at first 2.16 Å away) move by 0.1 to 0.5 Å outwards.", "Formation energy, not settled: 3.72 eV with the Fermi level in mid-gap (5.35 eV or less at the valence-band top and 1.48 eV at the conduction-band bottom), with a chemical potential, counted from the element at 0 K, of −3.56 eV for In, in equilibrium with elemental Ag, solid Ag₃In₂(AsO₄)₃ (structure by analogy), solid Ag₃AsO₄ (structure by analogy) and solid AgInAs₂O₇ (structure by analogy). By these energies the crystal can't form from O₂ at 1000 K and 1 bar (−1.10 eV for O), so, of the growths that its competing phases allow, the one that needs the least of that gas is taken, whether or not it is the best. These energies put the crystal 10 meV per atom above its competing phases of other formulas, which is within the functional's error, so it is taken as level with them, which narrows the chemical potentials' range or fixes them.", "At a charge of −3 the defect can capture a hole from the valence-band top, which frees 1.82 eV. Its luminescence isn't settled, since with the atoms held the charge of −2 didn't stay on the defect, so these numbers are only for information. The atoms then move, by 14.3 amu^½ Å in mass-weighted distance, and give 0.72 eV to phonons, so the emission peaks at 1.10 eV. Of that relaxation, 0.34 eV is the correction for the cell's size, mostly for the ions' polarisation beyond it. The motion and its forces are only those within the cell. By the forces that set off that motion, the phonons' mean energy is 18 meV, and so the Huang–Rhys factor is 39. That makes the band 0.27 eV wide at half its height in the cold, and 0.46 eV at 300 K. The two states' parabolas cross 0.42 eV up, which is the classical barrier to capture without light. Any error in HSE06's gap passes into these energies.", "At a charge of +1 and −1 at least one starting structure didn't settle, or rearranged the whole cell, and is left out. At a charge of −1 or above, the vacancy's holes can bond the anions around it in many ways. So further starting structures brought those anions together, or moved one towards the empty site. The most promising new structures, if any, were also relaxed in r²SCAN, and count where it finds them clearly lower. A still lower one isn't ruled out. That near the conduction-band bottom, and at so high a charge, (−2/−3) may not lie in the gap at all, given the error of the correction for the cell's size. Not every starting structure settled in the search for a distortion that traps a hole at a charge of −3, so a lower state at a charge of −2 may have been missed.", "These further numbers aren't settled. A state at a charge of −1 isn't counted, since the whole cell rearranged. If it is counted, then by r²SCAN's own states, at −1, −2 and −3, (−1/−2) lies 0.62 eV inside the valence band, and the uncounted state at a charge of −1 misses being stable by 0.62 eV. A rearranged cell's energy may include the 0.19 eV that the perfect supercell gains too. At a charge of −2 the search for a trapped hole found one that is bound by 2.98 eV, but without the hole that structure relaxes in PBEsol to 1.15 eV below the counted one at −3."], "on_the_method": {"known_error": "This sort of defect wasn't checked systematically, but donors' levels deeper than 0.1 eV were 0.4 eV from measured ones on average, and anion vacancies' 0.6 eV; formation energies were 0.5 eV off for Schottky and Frenkel pairs, nearly all in halides, and a like calculation of neutral oxygen vacancies was 0.8 eV off."}}, "run_times": {"this_property": ["Our DFT code, r²SCAN single point (14 atoms, 48 k-points): 9 s on 4 vCPUs (Intel Xeon).", "Our DFT code, HSE06 single point with band energies (14 atoms, 75 k-points, bands at 1 k-point): 51 s on 16 vCPUs (AMD EPYC).", "Our DFT code, r²SCAN single point with band energies (14 atoms, 147 k-points, bands at 4 k-points): 23 s on 4 vCPUs (Intel Xeon).", "Our DFT code, r²SCAN DFPT Γ-point phonons, permittivity and Born charges with their ground state (14 atoms, 147 k-points, further k-points of its own for the field's response): 87 s on 16 vCPUs (AMD EPYC).", "Our DFT code, r²SCAN DFPT Γ-point phonons with their ground state (14 atoms, 480 k-points): 86 s on 16 vCPUs (AMD EPYC).", "pydefect, finite-size charge corrections, 27 runs: 2 to 13 s each on 4 vCPUs, summing to 1.8 min.", "Its runs, timed or not, include those on the perfect crystal, and any on an element, but not those behind its hull of competing phases."]}}